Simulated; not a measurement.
{"formula": "MgNbMn4", "space_group": "F-43m", "property": "altermagnetism and spin splitting", "method": {"name": "r²SCAN", "program": "dft", "known_error": "Its classing of a given order agreed with a second analysis for all 137 antiferromagnets in our tests, so it is as sure as the calculated order and structure."}, "notes": ["The remaining notes are on the crystal's structure and ground state.", "r²SCAN can give a metal moments that are too large, or that the real one lacks, and can choose the wrong order."], "caution": "The crystal's structure or ground state is in some doubt; see the notes after the results.", "values": {"is_altermagnet": false, "largest_spin_moment_within_a_sphere_μB": 2.8, "best_other_order_less_best_altermagnet_meV_per_magnetic_atom": -41}, "structure": {"cell": {"a": 7.04}, "sites": [["Mg", "4a", 0, 0, 0], ["Nb", "4c", 0.25, 0.25, 0.25], ["Mn", "16e", 0.6257, 0.6257, 0.6257]], "relaxed_in": "r²SCAN", "starting_structure": "a calculated one from the Alexandria database"}, "ground_state": {"method": "r²SCAN", "program": "dft", "energy_above_hull_meV_per_atom": 109, "magnetic_order": "antiferromagnetic"}, "notes_on_the_results": {"notes": ["In the calculated order, spins are opposed in 2/3 of the Mn–Mn pairs at 2.48 Å and in none at 2.50 Å. The real crystal's pattern can be another.", "It isn't an altermagnet, since a translation takes one spin's atoms to the other's, which makes the two spins' bands the same at every k-point. Of the orders that were searched, the best altermagnet lies 41 meV per Mn higher. That compares the best order of each sort on the structure and k-points of the search's rougher runs, and so leaves out what each gains by relaxing.", "The remaining notes are on the crystal's structure and ground state.", "In its magnetic order, a distortion strains the crystal by up to 0.5% and shifts atoms by up to 0.03 Å, which is averaged out in the structure that is given."]}}